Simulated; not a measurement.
{"formula": "Rb2Li3F5", "space_group": "Ibam", "property": "relaxed structure and formation energy", "method": {"name": "r²SCAN", "program": "dft", "known_error": "On oxides and halides in our tests, it missed measured formation enthalpies by 0.07 eV per atom and volumes by 1% on average. Its competing phases and elements may have used any of our builds. Put on one zero, their energies agreed within 0.13 meV per atom in nine of ten, but about one magnetic run in fifty ended in another state."}, "notes": ["A learned potential took the relaxation's first steps, and DFT finished it. No distortion of lower symmetry was looked for, except any that an order of spins or orbitals brings, so the crystal may be unstable against one.", "The hull is built from a list of measured and predicted phases of these elements, in the same method. Most of those were relaxed by a learned potential and then loosely by DFT, which in a few left the potential's cell as it was.", "A label such as Li1 counts that element's sites, in the structure's order.", "The formation energy is relative to bcc Rb, bcc Li and F₂ molecules.", "Our list of phases has no other structure of this formula, so none was compared.", "The gap of a halide in r²SCAN is typically 25 to 35% too narrow, by our tests."], "structure": {"cell": {"a": 7.915, "b": 15.273, "c": 5.505}, "sites": [["Rb", "8j", 0.1726, 0.3229, 0], ["Li", "4a", 0, 0, 0.25], ["Li", "8j", 0.1537, 0.5399, 0], ["F", "4b", 0.5, 0, 0.25], ["F", "8j", 0.1557, 0.9709, 0], ["F", "8j", 0.1712, 0.6604, 0]], "relaxed_in": "r²SCAN", "before_relaxation": {"source": "a calculated one from the Alexandria database", "space_group": "Ibam", "cell": {"a": 8.071, "b": 15.497, "c": 5.6}, "sites": [["Rb", "8j", 0.1743, 0.3229, 0], ["Li", "4a", 0, 0, 0.25], ["Li", "8j", 0.1536, 0.5409, 0], ["F", "4b", 0.5, 0, 0.25], ["F", "8j", 0.1556, 0.9705, 0], ["F", "8j", 0.1685, 0.6627, 0]]}}, "values": {"formation_energy_eV_per_atom": -2.987, "energy_above_hull_meV_per_atom": 64, "cohesive_energy_eV_per_atom": 4.05, "band_gap_eV": 6.33, "gap_is_direct": true, "least_direct_gap_eV": 6.33, "density_g_per_cm3": 2.86, "volume_Å3_per_atom": 16.64, "magnetic_order": "none", "dimensions_of_bonding": 3, "is_polar": false, "nearest_neighbours_Å": {"Li–F": 1.84, "Rb–F": 2.64}, "neighbours": {"Rb": "5 F at 2.64 to 2.77 Å [RbF₅ trigonal bipyramid; 2 more F at 3.33 Å]", "Li1": "4 F at 1.90 Å [LiF₄, with angles of 87, 99 and 153°]", "Li2": "4 F (2 at 1.84 and 2 at 1.94 Å) [LiF₄ tetrahedron, angles 91 to 121°]", "F1": "4 Li at 1.94 Å", "F2": "3 Li (1 at 1.84 and 2 at 1.90 Å) and 1 Rb at 2.64 Å", "F3": "1 Li at 1.84 Å and 4 Rb (1 at 2.73, 2 at 2.76 and 1 at 2.77 Å)"}, "shortest_distances_of_other_pairs_Å": {"Li–Li": 2.72, "Rb–Li": 3.32, "Rb–Rb": 3.75}, "lowest_mixture_of_other_formulas": [{"formula": "LiF", "space_group": "Fm-3m", "share_of_atoms": 0.6, "formation_energy_eV_per_atom": -3.171, "structure_is_from": "the Materials Project"}, {"formula": "RbF", "space_group": "Fm-3m", "share_of_atoms": 0.4, "formation_energy_eV_per_atom": -2.87, "structure_is_from": "the Materials Project"}], "energy_above_that_mixture_meV_per_atom": 64}, "notes_on_the_results": {"notes": ["Through its 4 F, Li1 shares edges with 2 Li, and corners with 4 Li (Li–F–Li 113°). Through its 4 F, Li2 shares an edge with 1 Li, and corners with 6 Li (Li–F–Li 102 to 143°). That count leaves out Rb.", "The relaxed crystal is itself among the listed phases, one from Alexandria.", "No moments survive from a start with parallel spins.", "The band gap is direct, at Γ."]}, "run_times": {"relaxation_and_ground_state": ["The learned potential PET-MAD, first guess at the structure, which DFT may not use (20 atoms): 13 s on 4 vCPUs (AMD EPYC).", "r²SCAN single point, 2 runs (20 atoms): 21 s (24 k-points, spin-polarised) and 21 s (120 k-points) on 4 vCPUs (Intel Xeon).", "r²SCAN relaxation (20 atoms, 24 k-points, 5 steps): 23 s on 4 vCPUs (Intel Xeon).", "r²SCAN single point with band energies (20 atoms, 32 k-points, bands at 47 k-points): 17 s on 16 vCPUs (Intel Xeon).", "r²SCAN single point with band energies (20 atoms, 32 k-points, bands at 4 k-points): 11 s on 4 vCPUs (Intel Xeon).", "Together these used 10 vCPU-minutes."]}}